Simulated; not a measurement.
{"formula": "NaGeTaO5", "space_group": "C2/c", "property": "refractive index and optical absorption", "method": {"name": "r²SCAN by independent particles, moved to HSE06's gap, without excitons, local fields, phonons or spin–orbit coupling", "program": "dft", "known_error": "In our tests on 54 crystals with direct gaps over 1.2 eV, it missed the refractive index measured below the gap by 3% on average, while Abbe numbers were about a quarter too high, and absorption near the edge was often only half the measured."}, "notes": ["The onsets share the error of HSE06's gap. In our tests on 35 oxides of early transition metals to which it gave over 4 eV, HSE06's gap was always wider than the measured one, mostly an edge of absorption, by 1.0 eV on average.", "The remaining notes are on the crystal's structure and ground state.", "In a wide-gap oxide of Ti, V, Nb, Ta, Mo or W, the gap in r²SCAN is typically 0 to 15% below the measured edge of absorption, by our tests."], "values": {"refractive_index_at_long_wavelengths": 1.87, "electronic_permittivity": 3.49, "refractive_index_at_589_nm": 1.9, "refractive_index_at_589_nm_by_polarisation": {"perpendicular to the bc plane": 1.86, "along b": 1.87, "along c": 1.97}, "birefringence_at_long_wavelengths": 0.092, "birefringence_at_589_nm": 0.103, "abbe_number": 35, "onset_of_direct_absorption_at_1_per_μm_eV": 5.49, "onset_above_band_gap_eV": 0.33, "onset_of_direct_absorption_at_10_per_μm_eV": 5.9, "direct_absorption_at_589_nm_per_μm": 0, "efficiency_of_an_ideal_solar_cell_0.5_μm_thick_by_direct_absorption_percent": 0.0}, "structure": {"cell": {"a": 6.851, "b": 8.914, "c": 7.412, "beta": 114.89}, "sites": [["Na", "4e", 0, 0.3264, 0.25], ["Ge", "4e", 0, 0.6823, 0.25], ["Ta", "4a", 0, 0, 0], ["O", "4e", 0, 0.0665, 0.25], ["O", "8f", 0.0976, 0.2058, 0.6118], ["O", "8f", 0.1957, 0.4391, 0.911]], "relaxed_in": "r²SCAN", "starting_structure": "a measured one from the Crystallography Open Database"}, "ground_state": {"method": "r²SCAN", "program": "dft", "energy_above_hull_meV_per_atom": 0, "magnetic_order": "none"}, "notes_on_the_results": {"notes": ["Every transition is moved up by 1.10 eV, which makes the least direct gap 5.16 eV, as in HSE06. That is also its band gap.", "The transition across r²SCAN's least direct gap, at Γ, is forbidden or nearly so: its Kane energy 2|p|²/m is under 0.01 eV. The first transition at that point whose mean Kane energy is 1 eV or more lies 0.91 eV higher.", "Direct absorption that is under 1 per μm, but can still matter in a thick piece, begins at the least direct gap of 5.16 eV.", "Some polarisation reaches 1 per μm at 5.43 eV, and at 5.73 eV all of them do, a spread of 0.30 eV. The first polarisation lies nearly perpendicular to the ab plane and the last along b, 90° apart.", "Up to 12 eV, the mean ε₂, smoothed, has a peak of 6.3 at 6.6 eV."]}, "run_times": {"this_property": ["HSE06 single point with band energies (16 atoms, 30 k-points, bands at 5 k-points): 15 s on 16 vCPUs (AMD EPYC).", "r²SCAN single point with independent-particle optics, 2 runs (16 atoms, 100 k-points): 18 s (1 k-point for the optics, 38 empty bands) and 5.1 min (56 empty bands) on 4 vCPUs (AMD EPYC).", "Together these used 25 vCPU-minutes."]}}